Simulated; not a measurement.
{"formula": "NpF3", "space_group": "P6_3/mmc", "property": "magnetic ground state among collinear orders", "method": {"name": "r²SCAN+U (U = 1 eV on Np)", "program": "dft", "known_error": "Our tests don't give its error for the magnetic order of a compound of Np or Pu, and it can choose the wrong order, or give one to a crystal that really has none."}, "notes": ["The moments are spins alone, and a site's is that within a sphere whose radius is about 0.4 of its atom's shortest bond.", "The values with spin–orbit coupling rest on a further run, with no atom moved and the spins started along c. All the others leave it out.", "A real form can lie above another if it is made at high pressure or temperature. DFT can also misrank two forms, as r²SCAN puts rutile above anatase, and hcp Co above bcc.", "The moments on neptunium are the spins alone, without the orbital moment, which opposes the spin and is usually as large or larger. The real moments on neptunium, and their order, may be quite different, or they may vanish.", "With spin–orbit coupling a gap in r²SCAN+U is usually too narrow, so it needn't be nearer the real one than the gap without."], "caution": "Some of these results are doubtful; see the notes after them.", "values": {"magnetic_order": "ferromagnetic", "kind_of_order_is_decided_in_this_method": true, "net_moment_μB_per_formula_unit": 4.0, "magnetisation_T": 0.86, "site_moments_μB": {"Np": 3.52}, "with_spin_orbit": {"sizes_of_spin_moments_μB": {"Np": 3.4}, "net_spin_moment_μB_per_formula_unit": 3.88}, "without_it_on_the_same_k_points": {"sizes_of_spin_moments_μB": {"Np": 3.52}, "net_spin_moment_μB_per_formula_unit": 4.0}, "list_of_orders": [{"order": "parallel spins", "energy_meV_per_magnetic_atom": 0}, {"order": "spins opposed in none of the Np–Np pairs at 4.10 Å, none at 4.31 Å and all at 4.35 Å", "energy_meV_per_magnetic_atom": 0.6}, {"order": "spins opposed in none of the Np–Np pairs at 4.10 Å, all at 4.31 Å and none at 4.35 Å", "energy_meV_per_magnetic_atom": 0.7}, {"order": "spins opposed in all of the Np–Np pairs at 4.10 Å, half at 4.31 Å, half at 4.35 Å and all at 5.91 Å", "energy_meV_per_magnetic_atom": 0.9}]}, "structure": {"cell": {"a": 4.136, "c": 7.281}, "sites": [["Np", "2c", "1/3", "2/3", 0.25], ["F", "2b", 0, 0, 0.25], ["F", "4f", "1/3", "2/3", 0.5799]], "relaxed_in": "r²SCAN+U (U = 1 eV on Np)", "starting_structure": "a calculated one from the Materials Project"}, "ground_state": {"method": "r²SCAN+U", "program": "dft", "energy_above_hull_meV_per_atom": 42}, "notes_on_the_results": {"notes": ["By their coarse meshes of k-points, the list's energies can be several meV off.", "The lowest orders that were compared lie within 1 meV per magnetic atom of each other, so in this method the crystal would order only below about 10 K, if at all, unless other pairs of spins couple more strongly.", "The crystal lies 42 meV per atom above another structure of this formula, one built by analogy in space group P6_3cm.", "This is the lowest state found from 13 collinear starts. The list's distances and energies, per Np, are from rougher runs with fewer k-points, on the structure relaxed from parallel spins. With the full k-points, and relaxed only where that promised a gain, the best other state lies 0.6 meV per Np higher. The list leaves out further states, from +0.9 up.", "An order of the f orbitals strains the crystal by up to 1.5% and shifts atoms by up to 0.04 Å, which is averaged out in the structure that is given. Before that averaging, Np has 11 F at 2.39 to 2.80 Å.", "The electrons with a U may settle in several states, and this is the lowest that a search found in this cell. The orbitals with a U have less symmetry than the starting structure, and the atoms were free to follow. An order of f orbitals can distort a crystal far more here than it really does. A run that starts from free atoms' orbitals, with high parallel spins, ends instead in a metal. That lies 196 meV per atom above the lowest state that a search of the orbitals finds, with both on a starting guess that a learned potential had relaxed and DFT hadn't."]}}